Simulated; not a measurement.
{"formula": "CoCu2Al3", "space_group": "P4/mmm", "property": "orbital make-up of the electronic states", "method": {"name": "r²SCAN, with Löwdin's projections of the states", "program": "our DFT code", "known_error": "In our tests on 61 crystals, our DFT code and VASP agreed within 0.05 eV on a centre and 1 point on a share nine times in ten, but another choice of orbitals often changes a share by 10 to 60% of itself, and typically moves a centre by 0.1 eV, or by 0.3 for an early metal's d and 0.7 for a metal's p."}, "notes": ["Our DFT code projects the states on free atoms' orbitals, made orthogonal by Löwdin's method, and our own script averages over energy, so counts and shares are approximate.", "A shell's centre is the mean energy of the middle 80% of its filled states, over all its element's atoms, and its marks are the means around their 10% and 90% points. Its count includes its share of the bonds, so a formally empty shell has one too.", "Energies are from the Fermi level, and states are counted down to −12 eV, or −17 for Al 3p. A shell may have gaps between its marks, so its centre is a mean and needn't be a level. Weight in a distant band can pull a mark far out, and the centre too.", "Densities of states are of both spins, and are converged to about 5%, except beside narrow peaks and in dips. Those at the Fermi level are averaged over about 0.1 eV, so beside a steep edge they take in its tail.", "The rest of the states lies in shells that aren't named, such as most elements' outer s, or in no orbital, as between the atoms. Most metals' empty p shells aren't projected on, so their neighbours' counts and shares take in part of that weight.", "The remaining notes are on the crystal's structure and ground state.", "r²SCAN puts the magnetic metals Cr, Fe and Co too low in energy beside many of their compounds, so one that has been made can seem unstable, most of all where that element is among its competing phases.", "r²SCAN can give a metal moments that are too large, or that the real one lacks, and can choose the wrong order."], "structure": {"cell": {"a": 2.915, "c": 8.758}, "sites": [["Co", "1a", 0, 0, 0], ["Cu", "2g", 0, 0, 0.3277], ["Al", "1d", 0.5, 0.5, 0.5], ["Al", "2h", 0.5, 0.5, 0.1538]], "relaxed_in": "r²SCAN", "starting_structure": "a calculated one from the Alexandria database"}, "values": {"filled_shells": {"Co 3d": {"electrons_per_atom": 8.1, "centre_eV": -2.21, "lower_mark_eV": -4.2, "upper_mark_eV": -1.1}, "Cu 3d": {"electrons_per_atom": 9.7, "centre_eV": -4.39, "lower_mark_eV": -5.5, "upper_mark_eV": -3.2}, "Al 3p": {"electrons_per_atom": 2.5, "centre_eV": -4.65, "lower_mark_eV": -8.8, "upper_mark_eV": -1.2}}, "states_at_the_fermi_level_per_eV_per_atom": 0.17, "mean_states_per_eV_per_atom_in_ranges_from_the_fermi_level": {"−1.5 to 0 eV": 0.41, "−0.3 to 0 eV": 0.18, "0 to 0.3 eV": 0.16, "0 to 1.5 eV": 0.28}, "shares_at_the_fermi_level_percent": {"Al 3p": 44, "Co 3d": 20, "Cu 3d": 9, "the rest": 27}, "states_at_the_fermi_level_per_eV_per_atom_of_its_element": {"Co 3d": 0.21, "Cu 3d": 0.044, "Al 3p": 0.15}}, "ground_state": {"method": "r²SCAN", "program": "our DFT code", "energy_above_hull_meV_per_atom": 3, "magnetic_order": "ferromagnetic"}, "notes_on_the_results": {"notes": ["Within 1.5 eV of the Fermi level the density of states, per eV and atom and averaged over about 0.1 eV, is highest (0.79) at −1.15 eV. Within 1.5 eV of the Fermi level it is lowest (0.16) at +0.25 eV."]}, "run_times": {"this_property": ["Our DFT code, r²SCAN single point with density of states (6 atoms, 576 k-points, 3,872-point k-mesh for the density of states, spin-polarised): 26 s on 16 vCPUs (AMD EPYC)."]}}